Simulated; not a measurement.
{"formula": "CaMgSn2", "space_group": "P4/mmm", "property": "relaxed structure and formation energy", "method": {"name": "r²SCAN", "program": "dft", "known_error": "On alloys and other crystals with few anions or none in our tests, it missed measured formation enthalpies by 0.05 eV per atom and volumes by 1.5% on average. Its competing phases and elements may have used any of our builds. Put on one zero, their energies agreed within 0.13 meV per atom in nine of ten, but about one magnetic run in fifty ended in another state."}, "notes": ["A learned potential took the relaxation's first steps, and DFT finished it. No distortion of lower symmetry was looked for, except any that an order of spins or orbitals brings, so the crystal may be unstable against one.", "The values with spin–orbit coupling rest on a further run, with no atom moved. All the others leave it out.", "The hull is built from a list of measured and predicted phases of these elements, in the same method. Most of those were relaxed by a learned potential and then loosely by DFT, which in a few left the potential's cell as it was.", "The states at the Fermi level are averaged over about 0.1 eV.", "The formation energy is relative to fcc Ca, hcp Mg and grey Sn.", "Our list of phases has no other structure of this formula, so none was compared.", "r²SCAN puts grey tin, the reference for Sn, about 0.1 eV per atom too far below white tin, the metal (against the real difference in Mehl et al., arXiv:2010.07168). So a metal's formation energy can be about 0.1 eV too high for each Sn atom, as our fit to measured intermetallics also finds, with a wide scatter. That changes its energy above the hull only where elemental Sn is a competing phase."], "structure": {"cell": {"a": 4.769, "c": 4.456}, "sites": [["Ca", "1a", 0, 0, 0], ["Mg", "1c", 0.5, 0.5, 0], ["Sn", "2e", 0, 0.5, 0.5]], "relaxed_in": "r²SCAN", "before_relaxation": {"source": "a calculated one from the Alexandria database", "space_group": "P4/mmm", "cell": {"a": 4.775, "c": 4.511}, "sites": [["Ca", "1a", 0, 0, 0], ["Mg", "1c", 0.5, 0.5, 0], ["Sn", "2e", 0, 0.5, 0.5]]}}, "values": {"formation_energy_eV_per_atom": -0.417, "energy_above_hull_meV_per_atom": 84, "cohesive_energy_eV_per_atom": 3.0, "band_gap_eV": 0.0, "states_at_fermi_level_per_eV_per_atom": 0.39, "unenhanced_sommerfeld_coefficient_mJ_per_K2_per_mol_of_atoms": 0.91, "density_g_per_cm3": 4.95, "volume_Å3_per_atom": 25.33, "magnetic_order": "none", "formation_energy_with_spin_orbit_eV_per_atom": -0.417, "band_gap_with_spin_orbit_eV": 0.0, "states_at_fermi_level_with_spin_orbit_per_eV_per_atom": 0.39, "dimensions_of_bonding": 3, "is_polar": false, "nearest_neighbours_Å": {"Ca–Sn": 3.26, "Mg–Sn": 3.26}, "neighbours": {"Ca": "8 Sn at 3.26 Å and 4 Mg at 3.37 Å", "Mg": "8 Sn at 3.26 Å and 4 Ca at 3.37 Å", "Sn": "4 Ca at 3.26 Å, 4 Mg at 3.26 Å and 4 Sn at 3.37 Å [cuboctahedron]"}, "lowest_mixture_of_other_formulas": [{"formula": "CaSn2", "space_group": "R-3m", "share_of_atoms": 0.5, "formation_energy_eV_per_atom": -0.548, "structure_is_by_analogy": true}, {"formula": "Mg2Sn", "space_group": "Fm-3m", "share_of_atoms": 0.25, "formation_energy_eV_per_atom": -0.26, "structure_is_from": "the Materials Project"}, {"formula": "CaMgSn", "space_group": "Pnma", "share_of_atoms": 0.25, "formation_energy_eV_per_atom": -0.65, "structure_is_from": "the Materials Project"}], "energy_above_that_mixture_meV_per_atom": 84}, "notes_on_the_results": {"notes": ["The relaxed crystal is itself among the listed phases, one from Alexandria.", "No moments survive from a start with parallel spins."]}, "run_times": {"relaxation_and_ground_state": ["The learned potential PET-MAD, first guess at the structure, which DFT may not use (4 atoms): 12 s on 4 vCPUs (AMD EPYC).", "r²SCAN single point, 3 runs (4 atoms): from 9 s (320 k-points, light settings) to 12 s (320 k-points, spin-polarised, light settings) on 4 vCPUs (Intel Xeon), summing to 33 s.", "r²SCAN relaxation (4 atoms, 360 k-points, 5 steps): 17 s on 4 vCPUs (Intel Xeon).", "r²SCAN relaxation (4 atoms, 1,960 k-points, 4 steps): 16 s on 16 vCPUs (Intel Xeon).", "r²SCAN single point with band energies (4 atoms, 432 k-points, bands at 210 k-points): 21 s on 4 vCPUs (Intel Xeon).", "r²SCAN single point with density of states (4 atoms, 1,372 k-points): 26 s on 4 vCPUs (Intel Xeon).", "r²SCAN+SOC single point with density of states (4 atoms, 1,372 k-points): 33 s on 16 vCPUs (Intel Xeon).", "Together these used 20 vCPU-minutes."]}}